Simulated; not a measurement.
{"formula": "Cu2In2Te3S", "space_group": "C2", "property": "self-trapping of a carrier as a small polaron", "of": {"carrier": "electron"}, "method": {"name": "r²SCAN+rVV10 supercell at one k-point, searched from several distortions in PBEsol, with the carrier's self-interaction avoided by taking its energy from an orbital of the distorted, neutral cell and its forces from a run with a twentieth of it", "program": "VASP 6.6.1, with our DFT code for the permittivities", "known_error": "In 34 cases in oxides and halides, of which only three were free holes, it agreed with measurement on whether a carrier traps itself."}, "notes": ["A starting distortion around a single atom was calculated for In and Cu, and for no other element.", "Only a few of the crystal's bonds and sites were distorted, so a trap elsewhere isn't ruled out.", "The values leave out spin–orbit coupling.", "The remaining notes are on the crystal's structure and ground state.", "r²SCAN+rVV10 puts Cu's and Ag's filled d levels too high, so such a compound's gap is typically 0.6 to 1.1 eV too narrow, and can close.", "With spin–orbit coupling a gap in r²SCAN+rVV10 is usually too narrow, so it needn't be nearer the real one than the gap without."], "structure": {"cell": {"a": 13.473, "b": 6.014, "c": 6.04, "beta": 116.6}, "sites": [["Cu", "4c", 0.1131, 0, 0.8351], ["In", "4c", 0.1203, 0.4564, 0.3844], ["Te", "2a", 0, 0.759, 0], ["Te", "4c", 0.2492, 0.7257, 0.7884], ["S", "2b", 0, 0.2036, 0.5]], "relaxed_in": "r²SCAN+rVV10", "starting_structure": "a calculated one from the Open Quantum Materials Database"}, "values": {"trapping_energy_eV": 0.0}, "ground_state": {"method": "r²SCAN+rVV10", "program": "our DFT code", "energy_above_hull_meV_per_atom": 20, "magnetic_order": "none"}, "notes_on_the_results": {"notes": ["The supercell has 48 atoms, and its images lie 11.3 Å apart. In that cell, at one mean-value k-point, away from Γ, VASP relaxed three starting distortions with PBEsol, in which none bound the electron, and then the likeliest of them with r²SCAN+rVV10. In r²SCAN+rVV10, at that k-point, the undistorted cell's lowest empty orbital is 38% on Te, 31% on In, 16% on Cu and 16% on S, counting only what lies within spheres about the atoms, which would miss much of it if it is s-like.", "No self-trapped electron was found. From the likeliest starting structure it spread too far to count as localised in both functionals, even when the forces that it exerts on the atoms were artificially increased. So the trapping energy is given as 0. A large polaron, wider than the cell, isn't ruled out."]}, "run_times": {"this_property": ["Our DFT code, r²SCAN single point, 2 runs (8 atoms): 14 s (50 k-points) and 20 s (200 k-points) on 4 vCPUs.", "Our DFT code, r²SCAN single point with band energies, 2 runs (8 atoms, 96 k-points): 17 s (bands at 5 k-points) and 40 s (bands at 194 k-points) on 4 vCPUs.", "Our DFT code, r²SCAN DFPT permittivity and Born charges with their ground state (8 atoms, 48 k-points): 6.6 min on 4 vCPUs (AMD EPYC 9R45).", "Our DFT code, r²SCAN DFPT Γ-point phonons with their ground state (8 atoms, 48 k-points): 29 min on 4 vCPUs (AMD EPYC 9R45).", "pydefect, finite-size charge corrections: 2 s on 4 vCPUs (AMD EPYC)."]}}